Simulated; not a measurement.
{"title": "A matched pair for the selective deposition of Mo: MoOCl₄, with no inhibitor, on Mo(110) and on HfO₂", "precursor": "MoOCl₄ [tetrachlorooxomolybdenum]", "co-reactant": "H₂ [hydrogen]", "series": ["Selective deposition: each precursor, with no inhibitor, on two surfaces. The first is bare Mo(110), and the second is amorphous HfO₂ with 6.7 OH per nm²", "Selective deposition: MoOCl₄ [tetrachlorooxomolybdenum], with no inhibitor, on two surfaces. The first is bare Mo(110), and the second is each member in turn"], "method": "Plane-wave PAW DFT, on periodic slabs. Learned potentials quenched any glass and proposed the poses and paths, and r²SCAN+rVV10 refined the lowest, so it gives the structures, bond lengths and charges. The other functionals' energies are single points on those structures, with hybrids only where the slab has a gap. A lower pose or path may exist, and only a few sorts of first reaction were searched.", "known_errors": "Such calculations failed our test of whether they predict a measured selectivity. A kinetic rule, which we fixed beforehand, turned their energies into a call of growth on one surface, on the other, or with no selectivity. It was right for 22 of 50 published cases (44%), where always saying “no selectivity” is right for 25. Of the 25 selective cases it got 6 and had 3 backwards, and it called 9 of the other 25 selective. Where all the functionals agreed it was right for 19 of 38. On 24 further cases it got 11, as does that same guess. This tests the slabs, the energies and that rule together, and says nothing of any one energy's accuracy. The simpler comparisons of rates that are given here weren't tested themselves, and neither they nor the methods' agreement should be read as a forecast of whether or where a film grows. Each surface is one small, ideal patch, which is taken to stay as it is. A rate is that of the most reactive site that was found, however scarce, so a face with few such sites can seem as reactive as one with many. Steps, grain boundaries, dirt, later reactions, the precursor's decomposition in the gas and the growth of nuclei are left out, so a ratio of first steps' rates isn't a film's selectivity. This method's transition states missed our check against measurements: r²SCAN+rVV10 put 18 of 19, mostly of small molecules on silicon and metals, lower against the gas than experiments do, and was off by 0.38 eV on average (76% of their mean size, or 3.7 decades in a rate at 250 °C), and rev-vdW-DF2 by 0.30 eV (59%). A second check judged r²SCAN+rVV10's mean errors by pass marks that we fixed beforehand. Its measurements are mostly of small molecules, and its desorptions mostly of weakly bound ones, near 200 K. The 55 free-energy barriers to desorption from metals were 22% off, mostly too high, which passes, but is no better than guessing one value for all (rev-vdW-DF2 was 30% off, mostly too low, and misses). Without Au and Ag r²SCAN+rVV10's error is 32%, which would miss. The 31 on bare oxides and graphite were 18% off, which passes (rev-vdW-DF2 was 29% off, and misses). The 20 prefactors of desorption were 1.5 decades off, mostly too high, which only just passes, but is no better than guessing one value for all. The 16 free-energy barriers to a first reaction on metals were 26% off, mostly too low, which misses (rev-vdW-DF2 was 26% off, mostly too low, and misses). The 14 free-energy barriers to a layer's decomposition on metals were 51% off, mostly too high, which misses, and is no better than guessing one value for all (rev-vdW-DF2 was 50% off, and misses). The worst was four times too high, in a perfect layer that left its fragments no free site, and 3 more layers gave no value. The 10 chances that a precursor reacts at a collision were 4.2 decades off, too high in 8, which misses, and is no better than guessing one value for all (rev-vdW-DF2 was 4.0 decades off, too high in 8, and misses). About half of those references are our estimates from the dose that saturates a face, whereas the calculation is for its best site. The 12 chances that H₂ or CH₄ reacts at a collision with a metal were 1.6 decades off, too high in 12, which passes (rev-vdW-DF2 was 1.0 decades off, too high in 10, and passes). The 43 full layers' densities were 27% off, which misses. On metals the outcome was right for 42 of 43 molecules that react on heating, and 18 of 27 that leave whole, which misses. Another 5 of its slowest cases hadn't ended. No rate was checked for a precursor of Mo, Ru or Hf, on a native oxide, or for any precursor on a layer.", "definitions": "Energies are electronic ones, in eV, with no zero-point term. A binding energy, a top and a reaction energy count from the surface and the molecule apart, and are negative where they lie lower. A reaction's top is its highest saddle, or what stands in for one, and its products may lie higher still. Its barrier is that top above the whole molecule's bound state, as it's given. No barrier was searched between that state and the gas or a path's start, so the desorption barrier is taken as the binding's size. A reaction's values are those of the site where its path was followed, and its product may lie lower at another. A table of the fastest reaction's rates takes each method's own fastest at each temperature. Where an earlier saddle is given, though, it does lie between the gas and the bound state, and the top is the highest after it. A star marks what is bound to the surface, and ·H a molecule or ligand that has taken up a hydrogen.", "rates": {"about": "Rates are by transition-state theory, from each named method's energies on r²SCAN+rVV10's structures, with a value for each temperature. The spread is the range of the methods' logarithms. rev-vdW-DF2 and optB88-vdW are close kin, so their agreement shows little. Gases are ideal, with their translation, rigid rotation, symmetry number and spin. Calculated vibrations are r²SCAN+rVV10's harmonic ones, of the whole molecule and of the surface's light atoms that it engages. A small imaginary one counts as real, and any under 50 cm⁻¹ is raised to that. Estimated vibrations come from a rule of ours, which turns a gas's rigid motions into soft vibrations and is fitted to calculated ones, so their prefactors are only typical ones. On 919 calculated states, most of them outside that fit, it misses the free energy's thermal part by 12% on average (about 13-fold in a rate at 280 °C), and by far more with bulky ligands, so it's shifted to match a like calculated state where there is one. Where H₂ meets a precursor's fragment, the estimate for a top or an added product is instead the median of the like calculated ones, which misses those by 7% on average. Every site is taken to cover 0.2 nm², to match the calculated one, to ignore its neighbours and to trap each molecule that strikes it while it's empty. Desorption follows from that by detailed balance. Where an earlier saddle lies between the gas and the bound molecule, desorption has to cross that too. “At once” marks a constant over kT/h, about 10¹³ s⁻¹, where this theory fails and no spread is given. A reaction's rate is how fast an unreacted site is converted for good, if that were its only reaction. A product can fall back until its by-product leaves, or until a further step uses it up, which is assumed to take a second. Only the time that a site spends unreacted is counted, so a rate can exceed that step's. An H atom that splits off an arriving molecule on a metal is assumed not to return. The rate includes the wait for a molecule, so it can't exceed the collisions, and methods that all reach that limit may still differ on the barrier. Tunnelling, other conformers and a weakly bound molecule's free gliding are left out, so the spread isn't the whole error. These are single steps on an ideal face, and not rates of growth.", "celsius": [250, 400, 550], "pressures_Pa": {"co-reactant": 100}}, "surfaces": {"Mo(110)": {"is": "bare Mo(110)", "work_function_eV": {"r²SCAN+rVV10": 4.74}}, "HfO₂": {"is": "amorphous HfO₂ with 6.7 OH per nm²", "note": "This is one patch of 1.2 nm² of one glass, whose sites differ from each other and from other patches'.", "slab's_band_edges_from_the_vacuum_eV": {"r²SCAN+rVV10": {"highest_filled": -5.69, "lowest_empty": -1.4}, "HSE06-D3(BJ)": {"highest_filled": -6.39, "lowest_empty": -1.07}}}}, "precursor_on_the_clean_surfaces": {"Mo(110)": {"cell": "1.12 nm², 64 atoms before the gas, 3×3 k-points and 540 eV", "doubts": ["Some of these results are doubtful; see the notes after them."], "whole_molecule": "No adsorbed state in which it stays whole is given.", "fastest_reaction_by_r²SCAN+rVV10_at_400_C": {"equation": "MoOCl₄ → MoOCl₃* + Cl*", "doubts": ["Some of these results are doubtful; see the notes after them."], "sort": "scission of its Mo–Cl bond", "bader_charge_of_the_gas's_atoms_at_its_end_e": -2.13, "reaction_energy_eV": {"r²SCAN+rVV10": -7.1, "rev-vdW-DF2": -6.48, "optB88-vdW": -6.42, "spread": "0.68 eV (10%)"}, "vibrations": "calculated", "notes_on_the_results": {"doubts": ["No barrier was found on the path to its product, so its rate is an upper limit."]}}, "log10_rate_of_the_fastest_reaction_per_site_per_second": {"r²SCAN+rVV10": [4.2, 4.1, 4.1], "rev-vdW-DF2": [4.2, 4.1, 4.1], "optB88-vdW": [4.2, 4.1, 4.1], "spread": [0.0, 0.0, 0.0]}, "other_reactions": [{"equation": "MoOCl₄ → MoCl₄* + O*", "doubts": ["Some of these results are doubtful; see the notes after them."], "r²SCAN+rVV10": {"top_eV": -6.28, "reaction_energy_eV": -8.04}, "notes_on_the_results": {"doubts": ["Its saddle is DFT's version of a proposed path's top, and wasn't joined to the reactants and the product, so a higher one may lie on the way.", "Its reaction energy is that of a lower form of the product, to which no way was calculated."]}}], "notes_on_the_results": {"doubts": ["No bound state of the whole molecule was found.", "The search for poses also met a reacted state (MoOCl₄ → MoOCl* + Cl* + Cl* + Cl*) at about -8.4 eV in r²SCAN+rVV10, below the bound molecule and every product on the surface that is given. No path to it is given, so the molecule may be held more firmly than these values and rates suggest."]}}, "HfO₂": {"cell": "1.19 nm², 105 atoms before the gas, 1×1 k-points and 540 eV", "doubts": ["Some of these results are doubtful; see the notes after them."], "whole_molecule": {"held_by": "1 bond between its Mo and the face's O, 1 bond between its Cl and the face's Hf and 2 hydrogen bonds between its Cl and the face's H", "shortest_distances_Å": {"its Mo to the face's O": 1.84, "its Cl to the face's Hf": 2.86, "its Cl to the face's H": 1.96}, "its_most_stretched_bond": "Mo–Cl, by 14%", "bader_charge_of_the_bound_molecule_e": -0.47, "binding_energy_eV": {"r²SCAN+rVV10": -2.16, "rev-vdW-DF2": -1.77, "optB88-vdW": -1.97, "HSE06-D3(BJ)": -2.26, "ωB97M-V": -2.19, "spread": "0.49 eV (23%)"}, "vibrations": "calculated", "desorption": {"log10_prefactor_per_second_at_400_C": 13.3, "log10_rate_constant_per_second": {"rev-vdW-DF2": [-1.4, 1.9, 4.0], "optB88-vdW": [-1.4, 1.9, 4.0], "HSE06-D3(BJ)": [-4.0]}}}, "fastest_reaction_by_r²SCAN+rVV10_at_400_C": {"equation": "MoOCl₄ → MoOCl₃* + Cl*", "doubts": ["Some of these results are doubtful; see the notes after them."], "sort": "scission of its Mo–Cl bond", "lengths_at_its_top_Å": {"Mo–Cl, parting": 2.82, "Mo–O, forming": 1.79, "Cl–Hf, forming": 2.59}, "bader_charge_of_the_gas's_atoms_at_its_end_e": -0.64, "earlier_saddle_on_the_way_to_the_bound_molecule_eV": {"rev-vdW-DF2": -0.27, "optB88-vdW": -0.47, "HSE06-D3(BJ)": -0.5}, "barrier_eV": {"r²SCAN+rVV10": 0.41, "rev-vdW-DF2": 0.36, "optB88-vdW": 0.39, "HSE06-D3(BJ)": 0.24, "ωB97M-V": 0.4, "spread": "0.17 eV (41%)"}, "top_eV": {"r²SCAN+rVV10": -1.75, "rev-vdW-DF2": -1.41, "optB88-vdW": -1.58, "HSE06-D3(BJ)": -2.03, "ωB97M-V": -1.79, "spread": "0.62 eV (35%)"}, "reaction_energy_eV": {"r²SCAN+rVV10": -2.38, "rev-vdW-DF2": -2.01, "optB88-vdW": -2.17, "HSE06-D3(BJ)": -2.52, "ωB97M-V": -2.45, "spread": "0.51 eV (21%)"}, "vibrations": "calculated", "log10_prefactor_per_second_at_400_C": 12.1, "notes_on_the_results": {"doubts": ["Its path starts from a form in which a proton has moved. The one way there that DFT traced has a saddle above the rest of its path, at about -0.41 eV in r²SCAN+rVV10. The bound molecule lies behind that too, so it counts in the rate from the gas, but not in the barrier from there. Another way might be lower.", "Its reaction energy is that of a lower form of the product, to which no way was calculated."]}}, "log10_rate_of_the_fastest_reaction_per_site_per_second": {"rev-vdW-DF2": [0.7, -1.3], "optB88-vdW": [-0.3], "HSE06-D3(BJ)": [3.0, 2.3]}, "other_reactions": [{"equation": "MoOCl₄ → MoOCl₄*, with new covalent bonds", "r²SCAN+rVV10": {"top_eV": -0.27, "reaction_energy_eV": -2.23}}, {"equation": "O–H* + MoOCl₄ → O–MoOCl₃* + HCl", "r²SCAN+rVV10": {"reaction_energy_with_the_by_product_in_the_gas_eV": -1.53}, "notes_on_the_results": {"doubts": ["No path was found."]}}], "notes_on_the_results": {"doubts": ["The face has rearranged under the bound molecule, in that 1 of its Hf–O and 1 of its O–H bonds parted. The binding includes that, and no barrier to it was searched for.", "D3's coefficients for Mo switch near these structures, by a step of about 0.08 eV for each such atom, so HSE06-D3(BJ)'s values are less sure."]}}}, "co_reactant_on_the_clean_surface": {"Mo(110)": {"cell": "1.12 nm², 64 atoms before the gas, 3×3 k-points and 510 eV", "whole_molecule": {"held_by": "2 bonds between its H and the face's Mo", "shortest_distances_Å": {"its H to the face's Mo": 1.88}, "its_most_stretched_bond": "H–H, by 17%", "bader_charge_of_the_bound_molecule_e": -0.17, "binding_energy_eV": {"r²SCAN+rVV10": -0.5, "rev-vdW-DF2": -0.4, "optB88-vdW": -0.35, "spread": "0.15 eV (30%)"}, "vibrations": "calculated", "desorption": {"log10_prefactor_per_second_at_400_C": 14.4, "log10_rate_constant_per_second": {"r²SCAN+rVV10": [10.2, 11.2, 11.7], "rev-vdW-DF2": [11.1, 11.9, 12.3], "optB88-vdW": [11.6, 12.3, 12.6], "spread": [1.4, 1.1, 0.9]}}}, "fastest_reaction_by_r²SCAN+rVV10_at_400_C": {"equation": "H₂ → H* + H*", "doubts": ["Some of these results are doubtful; see the notes after them."], "sort": "scission of its H–H bond", "lengths_at_its_top_Å": {"H–H, parting": 1.06}, "bader_charge_of_the_gas's_atoms_at_its_end_e": -0.98, "barrier_eV": {"r²SCAN+rVV10": 0.05, "rev-vdW-DF2": 0.07, "optB88-vdW": 0.08, "spread": "0.03 eV"}, "top_eV": {"r²SCAN+rVV10": -0.45, "rev-vdW-DF2": -0.34, "optB88-vdW": -0.27, "spread": "0.18 eV (40%)"}, "reaction_energy_eV": {"r²SCAN+rVV10": -1.62, "rev-vdW-DF2": -1.41, "optB88-vdW": -1.33, "spread": "0.29 eV (18%)"}, "vibrations": "calculated", "log10_prefactor_per_second_at_400_C": 13.0, "notes_on_the_results": {"doubts": ["By r²SCAN+rVV10 at 400 °C its H could return within a second, so its rate holds only if that H is carried off."]}}, "log10_rate_of_the_fastest_reaction_per_site_per_second": {"r²SCAN+rVV10": [6.2, 6.2, 6.1], "rev-vdW-DF2": [6.2, 6.1, 6.0], "optB88-vdW": [6.2, 6.0, 5.9], "spread": [0.0, 0.2, 0.2]}}}, "co_reactant_on_what_the_precursor_leaves_at_250_C": {"HfO₂": {"the_fragment": "It's the product of MoOCl₄ → MoOCl₃* + Cl*. The fragment is taken as given. By r²SCAN+rVV10 at 250 °C and 10 Pa it forms at 10^2.7 s⁻¹ for each site, and falls back at 10^5.4 s⁻¹. That first reaction has doubts of its own. An atom that is called the face's may be the fragment's.", "cell": "1.19 nm², 111 atoms before the gas, 1×1 k-points and 540 eV", "whole_molecule": {"held_by": "no bond or hydrogen bond, going by distances", "shortest_distances_Å": {"its H to the face's O": 2.88}, "bader_charge_of_the_bound_molecule_e": 0.0, "binding_energy_eV": {"r²SCAN+rVV10": -0.03, "rev-vdW-DF2": -0.03, "optB88-vdW": -0.04, "HSE06-D3(BJ)": -0.04, "ωB97M-V": -0.04, "spread": "0.01 eV"}, "vibrations": "calculated", "desorption": {"log10_prefactor_per_second_at_400_C": 11.1, "log10_rate_constant_per_second": {"r²SCAN+rVV10": [11.9, 11.7, 11.6], "rev-vdW-DF2": [11.9, 11.7, 11.6], "optB88-vdW": [11.8, 11.6, 11.5], "HSE06-D3(BJ)": [11.7, 11.6, 11.5], "ωB97M-V": [11.8, 11.7, 11.5], "spread": [0.2]}}}, "fastest_reaction_by_r²SCAN+rVV10_at_400_C": {"equation": "MoOCl₃* + H₂ → MoHOCl₂* + HCl", "doubts": ["Some of these results are doubtful; see the notes after them."], "sort": "transfer of its hydrogen to the fragment's Cl", "lengths_at_its_top_Å": {"H–H, parting": 0.94, "H–Cl, forming": 1.62, "Mo–H, forming": 1.91}, "reaction_energy_with_the_by_product_in_the_gas_eV": {"r²SCAN+rVV10": 0.99, "rev-vdW-DF2": 1.02, "optB88-vdW": 1.07, "HSE06-D3(BJ)": 0.81, "ωB97M-V": 0.78, "spread": "0.29 eV (29%)"}, "desorption_barrier_of_the_by_product_eV": {"r²SCAN+rVV10": 0.37, "rev-vdW-DF2": 0.3, "optB88-vdW": 0.36, "HSE06-D3(BJ)": 0.32, "ωB97M-V": 0.27, "spread": "0.10 eV (27%)"}, "vibrations": "calculated", "log10_prefactor_per_second_at_400_C": 8.5, "notes_on_the_results": {"doubts": ["Another proposed path, which might be lower, came to nothing in DFT."]}}, "other_reactions": [{"equation": "MoOCl₃* + H₂ → MoHCl₃(OH)*, with further changes of bonds", "doubts": ["Some of these results are doubtful; see the notes after them."], "r²SCAN+rVV10": {"reaction_energy_eV": 0.15}, "notes_on_the_results": {"doubts": ["At 400 °C its product mostly falls back.", "Bonds other than its own changed too, and the energies include that.", "Its reaction energy is that of a lower form of the product, to which no way was calculated."]}}]}}, "comparison": {"about": "These are calculated steps on ideal slabs, and no forecast of whether or where a film grows, even where the methods agree. A rule that we built on such steps called 22 of 50 published cases of selective deposition rightly (44%), where always saying “no selectivity” gets 25. What follows comes from the same states as the rates above. The precursor's uptake is how often an empty site gains it for at least a second. Where the bound molecule stays that long, every collision is assumed to count, less any that a calculated saddle before that state turns back. Otherwise it's the collisions times the chance of its likeliest reaction that leaves its central atom there. It has a range where a product can fall back or carry that atom off, or where the whole molecule, if it ignored its neighbours, would fill most sites but leaves within a second, as the further step that uses that state up takes a second or no time. Where r²SCAN+rVV10 has a by-product leave within that second, its calculated exit is the further step, and gives no range.", "log10_of_the_precursor's_uptake_on_Mo(110)_over_that_on_HfO₂": {"rev-vdW-DF2": [3.0, 3.4, "3.5 to 5.3"], "optB88-vdW": [1.0, 2.0, "2.2 to 4.4"]}, "at_400_C": "By r²SCAN+rVV10, on Mo(110) the precursor is taken up by reacting (MoOCl₄ → MoOCl₃* + Cl*), at about 10^4 s⁻¹. On Mo(110) DFT didn't search for a barrier on the way to that path's start, so the rate may be too high. On HfO₂ the precursor is taken up by reacting (MoOCl₄ → MoOCl₃* + Cl*), at about 10^2 s⁻¹. On HfO₂ that reaction may have an easier way than the one that is given, so the rate may be too low. On HfO₂ a reaction whose path wasn't found could be faster. Its calculated uptake is at least tenfold faster on Mo(110) by all 3 methods. It's over 1 s⁻¹ on both by all 3 methods."}, "run_times": {"about": "Measured hours of all the calculations that this pair draws on, most of which other records share. A card is a GPU.", "programs": ["dft", "dft", "PET-MAD-S 1.6.0", "simple-dftd3 1.7"], "r²SCAN+rVV10": {"core_hours": 579.65, "card_hours": 0.03}, "rev-vdW-DF2": {"core_hours": 23.4}, "optB88-vdW": {"core_hours": 30.4}, "HSE06-D3(BJ)": {"core_hours": 47.64, "card_hours": 0.09}, "ωB97M-V": {"core_hours": 238.36, "card_hours": 0.1}, "searches, and other runs": {"core_hours": 198.63, "card_hours": 0.23}}}